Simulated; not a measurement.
{"formula": "RbPbPS4", "space_group": "Pnma", "property": "effective masses", "method": {"name": "r²SCAN+rVV10 without spin–orbit coupling or phonons, as the bare bands' conductivity masses, averaged over each edge's carriers at 300 K", "program": "The DFT code and BoltzTraP2 26.3.1"}, "notes": ["A carrier's mass is the harmonic mean over directions.", "The distance to the next band is the least at one k-point, among the states within 0.1 eV of the edge.", "Spin–orbit coupling on its heavy atoms can change the masses markedly.", "Spin–orbit coupling splits a degenerate valence top, and can make the holes' density-of-states mass lighter.", "Values are capped at 50 mₑ. A heavier mass is only rough, and the interpolation's noise can make it far too light.", "Coordinates of k are in the reciprocal axes of the conventional cell.", "The remaining notes are on the crystal's structure and ground state.", "A measured crystal that otherwise matches it is reported with a distortion to a lower symmetry, which the calculated one lacks.", "The gap in r²SCAN+rVV10 is typically 20 to 30% too narrow, by our tests.", "With spin–orbit coupling a gap in r²SCAN+rVV10 is usually too narrow, so it needn't be nearer the real one than the gap without."], "caution": "Some of these results are doubtful; see the notes after them.", "structure": {"cell": {"a": 17.125, "b": 6.675, "c": 6.47}, "sites": [["Rb", "4c", 0.2092, 0.25, 0.0036], ["Pb", "4c", 0.4799, 0.25, 0.7859], ["P", "4c", 0.4038, 0.25, 0.2797], ["S", "4c", 0.0211, 0.25, 0.1503], ["S", "4c", 0.3358, 0.25, 0.5377], ["S", "8d", 0.1195, 0.5037, 0.6021]], "relaxed_in": "r²SCAN+rVV10", "starting_structure": "a calculated one from the Materials Project"}, "values": {"electron_mass_mₑ": 0.81, "electron_masses_by_direction_mₑ": {"along c": 0.39, "along b": 0.86, "along a": "over 50"}, "electron_density_of_states_mass_mₑ": 1.9, "effective_density_of_conduction_states_at_300_K_per_cm3": 6.7e+19, "conduction_bottom_at": "zone-boundary point k = (0, 0, 0.5)", "distance_to_the_next_conduction_band_eV": 0.0, "hole_mass_mₑ": 4.2, "hole_masses_by_direction_mₑ": {"along b": 2.0, "along c": 5.9, "along a": 20}, "hole_density_of_states_mass_mₑ": 12, "effective_density_of_valence_states_at_300_K_per_cm3": 9.9e+20, "valence_top_at": "zone-boundary point k = (0.5, 0, 0.5)", "distance_to_the_next_valence_band_eV": 0.0}, "ground_state": {"method": "r²SCAN+rVV10", "program": "dft", "energy_above_hull_meV_per_atom": 0, "magnetic_order": "none"}, "notes_on_the_results": {"notes": ["Electrons, whose edge lies at the zone-boundary point k = (0, 0, 0.5): 0.39 mₑ along c, 0.86 along b and 75 along a, with a harmonic mean of 0.81. Their density-of-states mass, with all bands and valleys, is 1.92 mₑ. Two bands meet at the edge, to within 5 meV.", "The valence band comes within 0.02 eV of its top at the zone-boundary point k = (0, 0, 0.5) too.", "Two bands meet at the valence top, to within 5 meV.", "HSE06 puts the valence top near k = (0, 0.22, 0.45), so the holes' masses may differ from these."], "on_the_method": {"known_error": "We have no test on bands as narrow as its holes', whose masses depend strongly on the functional, and whose real carriers often hop as small polarons."}}, "run_times": {"this_property": ["r²SCAN+rVV10 single point with band energies, 7 runs (28 atoms, 18 k-points): from 7 s (bands at 2 k-points) to 69 s (bands at 320 k-points) on 16 vCPUs (AMD EPYC), summing to 4.2 min.", "BoltzTraP2, band interpolation and Boltzmann transport (28 atoms, 14 bands, 622 irreducible k-points): 12 s on 4 vCPUs (AMD EPYC).", "Together these used 68 vCPU-minutes."]}}